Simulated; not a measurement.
{"formula": "BeS", "space_group": "P6_3mc", "property": "spin–orbit splittings at the band edges", "method": {"name": "r²SCAN with spin–orbit coupling", "program": "dft", "known_error": "In our tests on 11 semiconductors with no atom heavier than tellurium, r²SCAN's split-off energies were typically 5% under the measured ones (in Carrier and Wei, arXiv:cond-mat/0403409), while its gaps are usually too narrow, and its spin splittings have had only one test against measurement (Sakano et al., arXiv:1205.3005)."}, "notes": ["The bands, and so the gap, were made self-consistent with spin–orbit coupling, with no atom moved.", "The remaining notes are on the crystal's structure and ground state.", "The gap in r²SCAN is typically 20 to 30% too narrow, by our tests."], "structure": {"cell": {"a": 3.442, "c": 56.259}, "sites": [["Be", "2a", 0, 0, 0], ["Be", "2a", 0, 0, 0.1499], ["Be", "2a", 0, 0, 0.2999], ["Be", "2b", "1/3", "2/3", 0.05], ["Be", "2b", "1/3", "2/3", 0.1999], ["Be", "2b", "1/3", "2/3", 0.3498], ["Be", "2b", "1/3", "2/3", 0.45], ["Be", "2b", "1/3", "2/3", 0.6], ["Be", "2b", "1/3", "2/3", 0.7499], ["Be", "2b", "1/3", "2/3", 0.8999], ["S", "2a", 0, 0, 0.0375], ["S", "2a", 0, 0, 0.1874], ["S", "2a", 0, 0, 0.3373], ["S", "2b", "1/3", "2/3", 0.0875], ["S", "2b", "1/3", "2/3", 0.2374], ["S", "2b", "1/3", "2/3", 0.3873], ["S", "2b", "1/3", "2/3", 0.4875], ["S", "2b", "1/3", "2/3", 0.6374], ["S", "2b", "1/3", "2/3", 0.7874], ["S", "2b", "1/3", "2/3", 0.9375]], "relaxed_in": "r²SCAN", "starting_structure": "a guess, made by putting other elements into another crystal's structure, and relaxing or resizing it with learned potentials"}, "values": {"r²SCAN_gap_without_the_coupling_eV": 3.65, "r²SCAN_gap_with_the_coupling_eV": 3.62, "valence_top_at": "Γ", "conduction_bottom_at": "M", "valence_spin_splitting_meV": 0, "valence_spin_splitting_coefficient_α_eV_Å": "under 0.05", "conduction_spin_splitting_meV": 0, "conduction_spin_splitting_coefficient_α_eV_Å": "under 0.05"}, "measured": ["Measured on BeS (F-43m): band gap 5.5 eV."], "ground_state": {"method": "r²SCAN", "program": "dft", "energy_above_hull_meV_per_atom": 0, "magnetic_order": "none"}, "notes_on_the_results": {"notes": ["Without the coupling, neither edge is a threefold level that lies clear of the other bands, so no split-off energy is given.", "Spins at the valence edge: the band's two branches lie within 1 meV of each other. Near Γ they have no splitting that is linear in k, or one with a coefficient under 0.05 eV Å.", "Spins at the conduction edge: the band's two branches lie within 1 meV of each other. Near M they have no splitting that is linear in k, or one with a coefficient under 0.05 eV Å."]}, "run_times": {"this_property": ["r²SCAN+SOC single point with band energies (40 atoms, 49 k-points, with a search for the band edges over many further k-points): 1.7 min on 16 vCPUs (AMD EPYC)."]}}